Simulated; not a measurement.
{"formula": "LaNi3Si", "space_group": "P4mm", "property": "relaxed structure and formation energy", "method": {"name": "r²SCAN", "program": "dft", "known_error": "On magnetic metals in our tests, it missed measured formation enthalpies by 0.08 eV per atom and volumes by 2% on average. Its competing phases and elements may have used any of our builds. Put on one zero, their energies agreed within 0.13 meV per atom in nine of ten, but about one magnetic run in fifty ended in another state."}, "notes": ["A learned potential took the relaxation's first steps, and DFT finished it. No distortion of lower symmetry was looked for, except any that an order of spins or orbitals brings, so the crystal may be unstable against one.", "The hull is built from a list of measured and predicted phases of these elements, in the same method. Most of those were relaxed by a learned potential and then loosely by DFT, which in a few left the potential's cell as it was.", "In our tests the cohesive energies of 22 transition metals missed by 0.4 eV per atom on average, and a compound carries its elements' errors in proportion.", "The states at the Fermi level are averaged over about 0.1 eV.", "A label such as Ni1 counts that element's sites, in the structure's order.", "The formation energy is relative to double hcp La, ferromagnetic fcc Ni and diamond Si.", "Our list of phases has no other structure of this formula, so none was compared."], "caution": "Some of these results are doubtful; see the notes after them.", "values": {"formation_energy_eV_per_atom": -0.503, "energy_above_hull_meV_per_atom": 64, "cohesive_energy_eV_per_atom": 5.01, "band_gap_eV": 0.0, "states_at_fermi_level_per_eV_per_atom": 0.62, "unenhanced_sommerfeld_coefficient_mJ_per_K2_per_mol_of_atoms": 1.47, "density_g_per_cm3": 7.23, "volume_Å3_per_atom": 15.76, "magnetic_order": "ferromagnetic", "kind_of_order_is_decided_in_this_method": false, "net_moment_μB_per_formula_unit": 0.55, "dimensions_of_bonding": 3, "is_polar": true, "nearest_neighbours_Å": {"Ni–Si": 2.28, "La–Ni": 3.0}, "neighbours": {"La": "12 Ni (4 at 3.00, 4 at 3.05 and 4 at 3.21 Å) and 4 Si at 3.22 Å", "Ni1": "2 Si at 2.28 and 2.47 Å, 4 Ni at 2.48 Å and 4 La at 3.00 Å", "Ni2": "2 Si at 2.29 Å, 6 Ni (2 at 2.48 and 4 at 2.88 Å) and 4 La (2 at 3.05 and 2 at 3.21 Å)", "Si": "6 Ni (1 at 2.28, 4 at 2.29 and 1 at 2.47 Å) and 4 La at 3.22 Å"}, "lowest_mixture_of_other_formulas": [{"formula": "LaNi4Si", "space_group": "Cmmm", "share_of_atoms": 0.6, "formation_energy_eV_per_atom": -0.503, "structure_is_from": "the Materials Project"}, {"formula": "LaNi2Si", "space_group": "R-3m", "share_of_atoms": 0.4, "formation_energy_eV_per_atom": -0.661}], "energy_above_that_mixture_meV_per_atom": 64}, "structure": {"cell": {"a": 4.073, "c": 4.751}, "sites": [["La", "1a", 0, 0, 0], ["Ni", "1b", 0.5, 0.5, 0.1782], ["Ni", "2c", 0.5, 0, 0.4776], ["Si", "1b", 0.5, 0.5, 0.6975]], "relaxed_in": "r²SCAN", "before_relaxation": {"source": "a guess, made by putting other elements into another crystal's structure, and relaxing or resizing it with learned potentials", "space_group": "P4mm", "cell": {"a": 4.039, "c": 4.842}, "sites": [["La", "1a", 0, 0, 0], ["Ni", "1b", 0.5, 0.5, 0.1743], ["Ni", "2c", 0.5, 0, 0.4756], ["Si", "1b", 0.5, 0.5, 0.6967]]}}, "notes_on_the_results": {"notes": ["The relaxed crystal is itself among the listed phases, one built by analogy with a form of LaPt₃Si.", "The magnetic order is undecided, since the lowest states are too close to rank with confidence. DFT often gives a metal weak moments that the real one lacks, so this one's may not be real."]}, "run_times": {"relaxation_and_ground_state": ["The learned potential PET-OMat, first guess at the structure, which DFT may not use (5 atoms): 9 s on 4 vCPUs (AMD EPYC).", "r²SCAN single point, 10 runs: from 6 s (5 atoms, 108 k-points, spin-polarised) to 26 s (10 atoms, 180 k-points, spin-polarised, light settings) on 4 vCPUs (AMD EPYC), summing to 2.5 min.", "r²SCAN single point (10 atoms, 576 k-points, spin-polarised): 15 s on 16 vCPUs (AMD EPYC).", "r²SCAN relaxation (5 atoms, 490 k-points, spin-polarised, 6 steps): 23 s on 4 vCPUs (AMD EPYC).", "r²SCAN relaxation, 2 runs (5 atoms, spin-polarised, 5 steps): 12 s (1,152 k-points) and 17 s (1,134 k-points) on 16 vCPUs (AMD EPYC).", "r²SCAN single point, 2 runs (10 atoms, spin-polarised, light settings): 36 s (196 k-points) and 75 s (200 k-points) on 4 vCPUs (AMD EPYC).", "r²SCAN single point with band energies (5 atoms, 1,152 k-points, bands at 258 k-points, spin-polarised): 12 s on 16 vCPUs (AMD EPYC).", "Together these used 34 vCPU-minutes."]}}